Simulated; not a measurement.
{"formula": "MnAgZn6", "space_group": "P4/mmm", "property": "plasma frequency and Fermi velocity", "method": {"name": "r²SCAN", "program": "The DFT code and BoltzTraP2 26.3.1", "known_error": "In our tests on 28 metals, its plasma frequencies missed the measured ones by 13% in the median and were mostly too high, most of all in the magnets Fe and FeSn, at 1.7 and 2.6 times the measured."}, "notes": ["BoltzTraP2 interpolated the bands from 1092 irreducible k-points. The sums over the Fermi surface are at 300 K, without spin–orbit coupling. The plasma frequency is Drude's, unscreened. All electrons are taken to have one mean free path λ, which isn't calculated. Correlations that make electrons heavier are left out.", "These are the figures of the magnetic order that is given, and can change much with that order.", "The remaining notes are on the crystal's structure and ground state.", "r²SCAN can give a metal moments that are too large, or that the real one lacks, and can choose the wrong order."], "structure": {"cell": {"a": 3.972, "c": 7.282}, "sites": [["Mn", "1a", 0, 0, 0], ["Ag", "1b", 0, 0, 0.5], ["Zn", "1c", 0.5, 0.5, 0], ["Zn", "1d", 0.5, 0.5, 0.5], ["Zn", "4i", 0, 0.5, 0.2432]], "relaxed_in": "r²SCAN", "starting_structure": "a calculated one from the Alexandria database"}, "values": {"plasma_frequency_eV": 7.02, "rms_fermi_velocity_1e5_m_per_s": 9.64, "resistivity_times_mean_free_path_1e-16_ohm_m2": 10.8, "lowest_plasma_frequency_eV": 6.57, "highest_plasma_frequency_eV": 7.23, "resistivity_times_mean_free_path_along_best_axis_1e-16_ohm_m2": 10.1, "resistivity_times_mean_free_path_along_worst_axis_1e-16_ohm_m2": 12.8, "spin_polarisation_of_current_percent": 48}, "ground_state": {"method": "r²SCAN", "program": "dft", "energy_above_hull_meV_per_atom": 28, "magnetic_order": "ferromagnetic"}, "notes_on_the_results": {"notes": ["The plasma frequency is 7.23 eV in the ab plane and 6.57 along c, with a root mean square of 7.02.", "The resistivity times λ is 10.1 × 10⁻¹⁶ Ω m² in the ab plane and 12.8 along c, with a harmonic mean of 10.8.", "The mean plasma frequency is 6.03 eV for the majority spin and 3.60 eV for the minority spin, which add in squares. In these sums the two spins have 0.11 and 0.18 states per eV and atom, with root-mean-square velocities of 13.4 and 6.26 × 10⁵ m/s. With one relaxation time, the current's spin polarisation is 48%, in favour of the majority spin."]}, "run_times": {"this_property": ["r²SCAN single point with band energies, 9 runs (8 atoms, 784 k-points, spin-polarised): from 13 s (bands at 75 k-points) to 21 s (bands at 364 k-points) on 16 vCPUs (AMD EPYC), summing to 2.5 min.", "BoltzTraP2, band interpolation and Boltzmann transport, 4 runs (8 atoms): from 26 s (12 bands, 75 irreducible k-points) to 34 s (13 bands, 175 irreducible k-points) on 4 vCPUs (AMD EPYC), summing to 2.0 min.", "Together these used 48 vCPU-minutes."]}}